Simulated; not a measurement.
{"formula": "KCN", "space_group": "Cc", "property": "effective masses", "method": {"name": "r²SCAN without spin–orbit coupling or phonons, as the bare bands' conductivity masses, averaged over each edge's carriers at 300 K", "program": "The DFT code and BoltzTraP2 26.3.1", "known_error": "We have no test on bands as narrow as its holes', whose masses depend strongly on the functional, and whose real carriers often hop as small polarons, while in our tests the electrons' masses of 12 semiconductors were 8% off HSE06's."}, "notes": ["A carrier's mass is the harmonic mean over directions.", "The distance to the next band is the least at one k-point, among the states within 0.1 eV of the edge.", "Coordinates of k are in the reciprocal axes of the conventional cell.", "The remaining notes are on the crystal's structure and ground state.", "The gap in r²SCAN is typically 20 to 30% too narrow, by our tests."], "values": {"electron_mass_mₑ": 0.93, "electron_masses_by_direction_mₑ": {"at 6° from [101]": 0.69, "along b": 0.76, "at 12° from [10−1]": 2.2}, "electron_density_of_states_mass_mₑ": 1.0, "effective_density_of_conduction_states_at_300_K_per_cm3": 2.6e+19, "conduction_bottom_at": "zone-boundary point k = (1, 0, 0)", "distance_to_the_next_conduction_band_eV": 1.25, "hole_mass_mₑ": 12, "hole_masses_by_direction_mₑ": {"at 4° from the normal to the ab plane": 8.0, "along b": 11, "at 4° from a": 28}, "hole_density_of_states_mass_mₑ": 21, "effective_density_of_valence_states_at_300_K_per_cm3": 2.3e+21, "valence_top_at": "near k = (0, 0.48, 0)", "distance_to_the_next_valence_band_eV": 0.0}, "structure": {"cell": {"a": 7.413, "b": 4.648, "c": 8.294, "beta": 108.94}, "sites": [["K", "4a", 0, 0.1926, 0], ["C", "4a", 0.2288, 0.3247, 0.7086], ["N", "4a", 0.2666, 0.146, 0.8134]], "relaxed_in": "r²SCAN", "starting_structure": "a calculated one from the Materials Project"}, "ground_state": {"method": "r²SCAN", "program": "dft", "energy_above_hull_meV_per_atom": 123, "magnetic_order": "none"}, "run_times": {"this_property": ["r²SCAN single point with band energies, 3 runs (6 atoms, 72 k-points): from 5 s (bands at 1 k-point) to 21 s (bands at 261 k-points) on 4 vCPUs (AMD EPYC), summing to 37 s.", "r²SCAN single point with band energies, 3 runs (6 atoms, 72 k-points): from 7 s (bands at 299 k-points) to 9 s (bands at 320 k-points) on 16 vCPUs (AMD EPYC), summing to 23 s.", "BoltzTraP2, band interpolation and Boltzmann transport (6 atoms, 3 bands, 636 irreducible k-points): 10 s on 4 vCPUs (Intel Xeon).", "Together these used 9.3 vCPU-minutes."]}}